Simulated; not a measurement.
{"material": "amorphous Ti₅₈Nb₂₃Bi₁₄Si₅ oxide", "family": "optical oxide films and glasses", "design": {"base": "Ti", "second": "Nb", "second_percent": 23, "third": "Si", "third_percent": 5, "fourth": "Bi", "fourth_percent": 14}, "nominal_atomic_percent": {"Bi": 4.6, "Nb": 7.55, "O": 67.16, "Si": 1.64, "Ti": 19.05}, "method": "One cell of this glass, which learned potentials quenched from the melt and DFT then relaxed. One cell's values scatter about the glass's. Springs kept the hot anions from pairing. So fast a quench leaves more disorder than a real glass has, and the composition may really crystallise or unmix. VASP then calculated the cells in r²SCAN+rVV10 at one k-point, without spin. A cell counts as relaxed if no force is over 0.15 eV/Å. A learned potential proposes how the ions follow a strain or a field, and directions in which it slides are pinned. That can leave one cell's modulus a fifth too high. The moduli are Voigt's averages, an upper bound. Neighbours are counted within 1.32 times the cation's usual distance to its three nearest anions, and their means are over the cations. The mean bond length averages each kind of bond's median. The formation energy is from the elements' crystals and molecules, whose runs had their own cutoff and k-meshes, with no correction. The electrons' responses are plain r²SCAN's. The spectrum is of independent electrons on a finer mesh, with the empty bands raised by HSE06's shift. Tauc's line is fitted where α is 30,000 to 200,000 per cm, and no gap is given where it ends well below the cells' lowest transitions. The index is at 633 nm, from ε∞ in a finite field, with that spectrum's dispersion.", "check_against_measurements": {"summary": "Against measurements on dense films and bulk glasses of oxides and oxynitrides, this method's mean error, and its root-mean-square error in a change, were: density 1% low and 5% (45 cases); Young's modulus 18% low and 21% (29 cases); index 1% high and 3% (34 cases); dielectric constant κ 3% low and 37% (76 cases); Tauc gap 13% low and 23% (31 cases, and 1 with no value). Over amorphous materials of all sorts, they were 1% high and 2% for 50 bond lengths, and 1% high and 13% for 53 coordination numbers. No formation energy or thermal conductivity was compared.", "properties": {"density": {"bar": "met", "least_change_taken_as_resolved": "12%"}, "Young's modulus": {"bar": "missed, with an error in a change of 21% (23% among films), against a bar of 11% and 64% for predicting no change", "least_change_taken_as_resolved": "26%"}, "refractive index": {"bar": "missed, with an error in a change of 4.1% among films, against a bar of 3.5% and 19% for predicting no change", "least_change_taken_as_resolved": "7%"}, "dielectric constant κ": {"bar": "missed, with an error in a change of 37% (45% among films), against a bar of 15% and 90% for predicting no change", "least_change_taken_as_resolved": "57%"}, "Tauc gap": {"bar": "missed, with an error in a change of 23%, against a bar of 9% and 39% for predicting no change", "least_change_taken_as_resolved": "26%"}, "mean bond length": {"bar": "missed, with an error in a change of 2.7% among films, against a bar of 2% and 22% for predicting no change", "least_change_taken_as_resolved": "4%"}, "mean coordination number": {"bar": "missed, with an error in a change of 13% (15% among films), against a bar of 10% and 69% for predicting no change", "least_change_taken_as_resolved": "17%"}}}, "atoms_in_the_cell": {"Bi": 4, "Nb": 8, "O": 68, "Si": 2, "Ti": 19}, "density_g_per_cm3": 4.707, "youngs_modulus_gpa": 91.214, "mean_coordination": 5.879, "mean_bond_length_angstrom": 2.004, "formation_energy_ev_per_atom": -2.957, "static_dielectric_constant": 30.469, "refractive_index": 2.337, "tauc_gap_ev": 3.884, "bulk_modulus_gpa": 62.104, "shear_modulus_gpa": 36.334, "electronic_dielectric_constant": 5.137, "hse06_gap_between_levels_at_gamma_ev": 3.905, "failures": [], "structure_from_the_learned_potential": {"cubic_cell_side_angstrom": 10.85, "positions_angstrom": {"Bi": [[4.302, 2.312, 10.62], [3.325, 0.105, 2.5], [1.666, 5.517, 5.599], [1.283, 9.362, 5.244]], "Nb": [[4.738, 10.353, 5.588], [0.545, 1.127, 8.658], [6.476, 2.743, 2.297], [10.089, 9.55, 10.158], [3.737, 7.412, 3.712], [7.061, 8.218, 8.709], [10.532, 6.846, 3.08], [4.792, 3.756, 7.207]], "O": [[0.543, 4.67, 7.875], [10.179, 9.309, 1.219], [7.046, 1.503, 9.491], [4.657, 0.289, 9.599], [10.457, 10.398, 8.34], [7.017, 10.055, 8.361], [5.901, 8.901, 5.641], [4.985, 0.335, 4.053], [3.147, 5.194, 3.863], [7.069, 4.417, 3.031], [3.369, 5.186, 7.585], [5.467, 6.646, 4.007], [3.368, 9.152, 4.537], [6.189, 6.662, 1.395], [8.671, 4.884, 7.13], [6.585, 2.973, 7.411], [4.569, 2.827, 2.627], [10.359, 5.793, 4.685], [7.699, 6.623, 4.811], [5.88, 5.244, 6.555], [4.206, 6.515, 10.592], [7.016, 1.85, 3.872], [2.492, 1.547, 0.88], [3.604, 2.885, 8.534], [7.958, 2.221, 1.237], [8.165, 0.978, 6.142], [10.045, 3.221, 0.278], [1.692, 7.303, 4.204], [8.199, 3.766, 9.612], [0.595, 0.93, 5.112], [3.014, 4.36, 1.189], [8.786, 8.377, 9.594], [3.573, 9.058, 8.236], [2.907, 0.129, 6.133], [5.504, 4.48, 9.097], [1.419, 2.204, 7.343], [1.852, 5.649, 9.794], [3.449, 9.28, 0.082], [5.48, 7.41, 7.947], [1.335, 10.002, 3.19], [1.014, 3.4, 2.354], [9.746, 2.176, 8.672], [5.933, 3.953, 0.721], [7.165, 6.249, 9.579], [10.017, 5.782, 9.716], [6.091, 8.868, 10.506], [5.448, 0.725, 6.873], [10.251, 7.19, 7.165], [10.638, 0.77, 10.584], [1.803, 7.235, 7.536], [10.837, 1.151, 2.268], [3.205, 7.15, 1.901], [10.229, 8.548, 3.829], [5.728, 0.898, 1.044], [8.855, 6.543, 2.386], [8.315, 10.74, 10.771], [2.102, 0.156, 9.28], [3.945, 7.104, 5.87], [2.53, 1.734, 3.7], [1.192, 2.946, 9.843], [4.831, 8.735, 2.535], [7.732, 7.469, 7.062], [0.568, 8.275, 9.812], [3.849, 2.936, 5.836], [9.42, 2.576, 4.345], [8.929, 0.022, 3.749], [1.365, 3.457, 4.872], [0.796, 6.301, 1.668]], "Si": [[3.411, 10.066, 9.482], [8.389, 1.322, 4.564]], "Ti": [[0.357, 6.773, 8.704], [7.028, 1.102, 7.557], [6.097, 7.019, 5.914], [7.293, 4.68, 8.397], [4.725, 8.1, 0.853], [10.116, 4.023, 9.434], [10.342, 10.206, 2.764], [0.742, 2.24, 0.908], [6.454, 10.785, 10.483], [2.254, 1.795, 5.72], [2.401, 5.921, 0.701], [3.602, 7.244, 7.637], [0.275, 2.278, 3.869], [5.801, 5.528, 10.686], [2.903, 3.582, 3.02], [9.057, 6.305, 6.15], [7.096, 6.171, 2.985], [8.728, 1.79, 10.492], [2.089, 4.135, 8.655]]}}, "structure_relaxed_by_dft": {"cubic_cell_side_angstrom": 10.862, "positions_angstrom": {"Bi": [[4.301, 2.321, 10.67], [3.34, 0.125, 2.527], [1.678, 5.501, 5.588], [1.279, 9.409, 5.264]], "Nb": [[4.716, 10.372, 5.635], [0.58, 1.142, 8.708], [6.498, 2.743, 2.26], [10.115, 9.569, 10.169], [3.742, 7.438, 3.718], [7.076, 8.22, 8.72], [10.565, 6.87, 3.08], [4.823, 3.749, 7.226]], "O": [[0.549, 4.696, 7.878], [10.218, 9.334, 1.218], [7.051, 1.511, 9.495], [4.681, 0.271, 9.627], [10.483, 10.433, 8.369], [7.013, 10.057, 8.35], [5.872, 8.906, 5.675], [4.984, 0.357, 4.113], [3.131, 5.115, 3.834], [7.054, 4.427, 3.028], [3.371, 5.183, 7.598], [5.464, 6.645, 4.01], [3.373, 9.161, 4.576], [6.179, 6.67, 1.396], [8.678, 4.902, 7.118], [6.616, 2.98, 7.418], [4.569, 2.748, 2.519], [10.382, 5.824, 4.681], [7.698, 6.636, 4.811], [5.87, 5.244, 6.54], [4.225, 6.541, 10.555], [7.007, 1.839, 3.832], [2.477, 1.574, 0.926], [3.628, 2.908, 8.576], [7.989, 2.24, 1.215], [8.106, 0.932, 6.126], [10.077, 3.253, 0.298], [1.723, 7.296, 4.161], [8.236, 3.779, 9.619], [0.581, 0.891, 5.124], [3.003, 4.337, 1.106], [8.795, 8.403, 9.602], [3.582, 9.055, 8.255], [2.874, 0.13, 6.147], [5.53, 4.499, 9.083], [1.459, 2.226, 7.407], [1.852, 5.657, 9.786], [3.459, 9.277, 0.097], [5.481, 7.406, 7.955], [1.367, 10.028, 3.18], [1.004, 3.404, 2.411], [9.779, 2.187, 8.701], [5.939, 3.962, 0.696], [7.186, 6.261, 9.58], [10.017, 5.806, 9.703], [6.114, 8.871, 10.525], [5.397, 0.756, 6.93], [10.256, 7.212, 7.164], [10.684, 0.785, 10.618], [1.813, 7.245, 7.519], [10.831, 1.163, 2.3], [3.284, 7.083, 1.897], [10.268, 8.569, 3.837], [5.789, 0.889, 1.041], [8.876, 6.56, 2.403], [8.354, 10.768, 10.726], [2.122, 0.145, 9.313], [3.947, 7.086, 5.875], [2.539, 1.791, 3.743], [1.206, 2.962, 9.867], [4.799, 8.766, 2.553], [7.733, 7.486, 7.061], [0.575, 8.282, 9.809], [3.801, 2.964, 5.882], [9.389, 2.552, 4.381], [8.911, 0.002, 3.731], [1.226, 3.42, 5.024], [0.823, 6.312, 1.655]], "Si": [[3.432, 10.065, 9.507], [8.36, 1.291, 4.555]], "Ti": [[0.367, 6.789, 8.681], [7.007, 1.082, 7.573], [6.087, 7.026, 5.913], [7.324, 4.679, 8.398], [4.735, 8.1, 0.862], [10.159, 4.047, 9.46], [10.365, 10.227, 2.77], [0.719, 2.248, 0.938], [6.469, 10.786, 10.489], [2.243, 1.826, 5.743], [2.394, 5.934, 0.676], [3.617, 7.231, 7.656], [0.239, 2.289, 3.919], [5.818, 5.552, 10.681], [2.924, 3.56, 2.92], [9.057, 6.331, 6.147], [7.111, 6.182, 2.989], [8.744, 1.804, 10.473], [2.101, 4.124, 8.652]]}}, "run_times": ["melt and quench on the learned potential PET-MAD-S 1.6 (with VASP's single points, to correct its pressure), 6 runs (97 to 101 atoms): 4,281 to 7,435 s each on 4 vCPUs (AMD EPYC, Intel Xeon).", "r²SCAN+rVV10 relaxation in VASP, 6 runs (97 to 101 atoms): 313 to 6,609 s each on 16 vCPUs (AMD EPYC, Intel Xeon).", "r²SCAN response to a field in VASP, 4 runs (98 to 101 atoms): 1,434 to 3,297 s each on 16 vCPUs (AMD EPYC, Intel Xeon).", "r²SCAN response to a field in VASP (again, by damped steps, as the Born charges had missed their sum rule), 3 runs (100 to 101 atoms): 1,854 to 2,518 s each on 16 vCPUs (Intel Xeon).", "r²SCAN+rVV10 force constants in VASP, 4 runs (98 to 101 atoms): 707 to 1,946 s each on 16 vCPUs (AMD EPYC, Intel Xeon).", "r²SCAN+rVV10 elastic constants in VASP, 6 runs (97 to 101 atoms): 971 to 3,673 s each on 16 vCPUs (AMD EPYC, Intel Xeon).", "HSE06 levels in VASP, 4 runs (98 to 101 atoms): 234 to 375 s each on 16 vCPUs (AMD EPYC, Intel Xeon).", "r²SCAN optical spectrum in VASP, 4 runs (98 to 101 atoms): 526 to 1,104 s each on 16 vCPUs (AMD EPYC, Intel Xeon)."]}